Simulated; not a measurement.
{"series": "cod* + O* → cyclo[CH2CH2CHCHCH2CHCHCH]* + OH* (cod is 1,5-cyclooctadiene, C8H12), on the clean faces of conductors", "what_changes": "the face", "about": "These values are gathered from the members' own records, and the series may have further members that aren't given here. A pair of members is compared in the methods that have both. The methods disagree on it if two put it in opposite orders, each by more than any stated margin, and it's otherwise too close to tell if one is within that margin. Signs are counted likewise. A percentage is null where the mean size is within the margin. Agreement between methods doesn't show that they're right.", "quantities": [{"quantity": "the reaction's energy, in eV", "methods_and_checks": ["Plane-wave PAW DFT. rev-vdW-DF2 made the structures and vibrations, from starts that learned potentials proposed, and r²SCAN+rVV10, optB88-vdW and RPBE are single points on those structures. optB88-vdW is close kin to rev-vdW-DF2, so their agreement shows little, and RPBE has no dispersion, so it binds large fragments too weakly. A star marks what is adsorbed. Each fragment is alone in its cell on a clean face, where a film that grows is crowded and rough. Energies are electronic, with no zero-point energy unless they say so. Against 9 binding energies of H, O and small molecules on Ru, Rh and Ir, derived from measurements, the mean absolute error was 0.33 eV (29% of the mean size) in rev-vdW-DF2, 0.49 (43%) in r²SCAN+rVV10, 0.33 (29%) in optB88-vdW and 0.29 (25%) in RPBE. In rev-vdW-DF2, all of them were too strong. RPBE's error is mostly that of NH₃ and two alkanes, which it binds too weakly or not at all. In rev-vdW-DF2, 7 differences between them of over 0.2 eV (0.61 on average) were 25% off, and 100% had the right sign. So rev-vdW-DF2 missed our pass mark (0.2 eV and 25%, with differences under 50% off and 85% right in sign). Trends between faces are barely tested. No measured case had a halogen, a precursor or a large ligand, or was on Mo or a compound."], "members": [{"member": "Cu(111)", "rev-vdW-DF2": -0.15, "r²SCAN+rVV10": -0.3, "optB88-vdW": -0.03, "RPBE": 0.12}, {"member": "Ir(100)", "rev-vdW-DF2": -0.73, "r²SCAN+rVV10": -0.88, "optB88-vdW": -0.68, "RPBE": -0.65}, {"member": "Pt(111)", "rev-vdW-DF2": -0.3, "r²SCAN+rVV10": -0.34, "optB88-vdW": -0.24, "RPBE": -0.22}, {"member": "Rh(100)", "rev-vdW-DF2": -0.57, "r²SCAN+rVV10": -0.62, "optB88-vdW": -0.55, "RPBE": -0.58}, {"member": "Rh(111)", "rev-vdW-DF2": -0.34, "r²SCAN+rVV10": -0.41, "optB88-vdW": -0.29, "RPBE": -0.16}, {"member": "Rh(211)", "rev-vdW-DF2": -0.52, "r²SCAN+rVV10": -0.63, "optB88-vdW": -0.48, "RPBE": -0.28}], "agreement": {"margin": 0.05, "all methods but RPBE": {"on_each_member's_sign": {"agree": 5, "disagree": 0, "too_close_to_tell": 1}, "on_each_pair's_order": {"agree": 12, "disagree": 0, "too_close_to_tell": 3}}, "all methods": {"on_each_member's_sign": {"agree": 5, "disagree": 1}, "on_each_pair's_order": {"agree": 12, "disagree": 1, "too_close_to_tell": 2}}, "r²SCAN+rVV10 against rev-vdW-DF2": {"on_each_member's_sign": {"agree": 6, "disagree": 0}, "on_each_pair's_order": {"agree": 12, "disagree": 0, "too_close_to_tell": 3}, "mean_difference": -0.095, "mean_absolute_difference_as_percent_of_the_mean_size": 21.8, "mean_absolute_difference_in_changes_between_members_as_percent_of_their_mean_size": 22.9}, "optB88-vdW against rev-vdW-DF2": {"on_each_member's_sign": {"agree": 5, "disagree": 0, "too_close_to_tell": 1}, "on_each_pair's_order": {"agree": 13, "disagree": 0, "too_close_to_tell": 2}, "mean_difference": 0.0567, "mean_absolute_difference_as_percent_of_the_mean_size": 13.0, "mean_absolute_difference_in_changes_between_members_as_percent_of_their_mean_size": 14.4}, "RPBE against rev-vdW-DF2": {"on_each_member's_sign": {"agree": 5, "disagree": 1}, "on_each_pair's_order": {"agree": 13, "disagree": 0, "too_close_to_tell": 2}, "mean_difference": 0.14, "mean_absolute_difference_as_percent_of_the_mean_size": 33.0, "mean_absolute_difference_in_changes_between_members_as_percent_of_their_mean_size": 50.9}}}, {"quantity": "the barrier, as the rise from the reactants to the highest of them, the top and the products, in eV", "methods_and_checks": ["Plane-wave PAW DFT. rev-vdW-DF2 made the structures and vibrations, from starts that learned potentials proposed, and r²SCAN+rVV10, optB88-vdW and RPBE are single points on those structures. optB88-vdW is close kin to rev-vdW-DF2, so their agreement shows little, and RPBE has no dispersion, so it binds large fragments too weakly. A star marks what is adsorbed. Each fragment is alone in its cell on a clean face, where a film that grows is crowded and rough. Energies are electronic, with no zero-point energy unless they say so. Against 15 barriers of small molecules on Ru, Rh, Ir and NiAl, derived from measurements (three are those of functionals that match molecular beams, one of them RPBE), the mean absolute error was 0.41 eV (46% of the mean size) in rev-vdW-DF2, 0.50 (55%) in r²SCAN+rVV10, 0.35 (39%) in optB88-vdW and 0.16 (18%) in RPBE. On average rev-vdW-DF2 put the 7 from the gas 0.56 eV (77%) too low, the 5 splittings on the surface 0.29 eV (31%) too low and the 3 recombinations 0.28 eV (22%) too high. In rev-vdW-DF2, 29 differences between them of over 0.2 eV (0.87 on average) were 58% off, and 86% had the right sign. So rev-vdW-DF2 missed our pass mark (0.2 eV and 25%, with differences under 50% off and 85% right in sign). RPBE met it. Trends between faces are barely tested. No measured case had a halogen, a precursor or a large ligand, or was on Mo or a silicide."], "members": [{"member": "Cu(111)", "rev-vdW-DF2": 0.58, "r²SCAN+rVV10": 0.57, "optB88-vdW": 0.64, "RPBE": 0.9}, {"member": "Ir(100)", "rev-vdW-DF2": 0.99, "r²SCAN+rVV10": 0.99, "optB88-vdW": 1.01, "RPBE": 1.1}, {"member": "Pt(111)", "rev-vdW-DF2": 0.98, "r²SCAN+rVV10": 1.02, "optB88-vdW": 0.99, "RPBE": 1.06}, {"member": "Rh(100)", "rev-vdW-DF2": 1.18, "r²SCAN+rVV10": 1.21, "optB88-vdW": 1.18, "RPBE": 1.21}, {"member": "Rh(111)", "rev-vdW-DF2": 1.02, "r²SCAN+rVV10": 1.09, "optB88-vdW": 1.12, "RPBE": 1.18}, {"member": "Rh(211)", "rev-vdW-DF2": 1.5, "r²SCAN+rVV10": 1.51, "optB88-vdW": 1.52, "RPBE": 1.72}], "agreement": {"margin": 0.05, "all methods but RPBE": {"on_each_member's_sign": {"agree": 6, "disagree": 0}, "on_each_pair's_order": {"agree": 12, "disagree": 0, "too_close_to_tell": 3}}, "all methods": {"on_each_member's_sign": {"agree": 6, "disagree": 0}, "on_each_pair's_order": {"agree": 11, "disagree": 0, "too_close_to_tell": 4}}, "r²SCAN+rVV10 against rev-vdW-DF2": {"on_each_member's_sign": {"agree": 6, "disagree": 0}, "on_each_pair's_order": {"agree": 12, "disagree": 0, "too_close_to_tell": 3}, "mean_difference": 0.0233, "mean_absolute_difference_as_percent_of_the_mean_size": 2.6, "mean_absolute_difference_in_changes_between_members_as_percent_of_their_mean_size": 10.3}, "optB88-vdW against rev-vdW-DF2": {"on_each_member's_sign": {"agree": 6, "disagree": 0}, "on_each_pair's_order": {"agree": 12, "disagree": 0, "too_close_to_tell": 3}, "mean_difference": 0.035, "mean_absolute_difference_as_percent_of_the_mean_size": 3.4, "mean_absolute_difference_in_changes_between_members_as_percent_of_their_mean_size": 12.4}, "RPBE against rev-vdW-DF2": {"on_each_member's_sign": {"agree": 6, "disagree": 0}, "on_each_pair's_order": {"agree": 11, "disagree": 0, "too_close_to_tell": 4}, "mean_difference": 0.153, "mean_absolute_difference_as_percent_of_the_mean_size": 14.7, "mean_absolute_difference_in_changes_between_members_as_percent_of_their_mean_size": 36.7}}}]}